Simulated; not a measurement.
{"property": "hyperfine couplings of a paramagnetic defect, as ESR and ENDOR would see them", "host": "wurtzite GaN", "formula": "GaN", "defect": "Cd on a site of Ga next to S on a site of N", "symbol": "Cd_Ga–S_N", "charge": 1, "spin_S": "1/2", "method": "Every coupling is calculated by DFT, and not measured, in the plane-wave PAW program VASP 6.6.1 (a patched build), with the tensors as in Szász, Hornos, Marsman and Gali (Phys. Rev. B 88, 075202). Each is under its method's name: the screened hybrid HSE06; DD-PBE0, an unscreened hybrid with a share of 1/ε∞ = 0.184 of exact exchange (with ε∞ from r²SCAN in our DFT code); the meta-GGA r²SCAN; or the GGA PBEsol. With less exact exchange a trapped carrier tends to spread further. The cell has 156 sites, on r²SCAN's lattice from our DFT code, with the Γ point alone, a cutoff of 405 eV and the PAW files Cd_GW, Ga_d_GW, N and S_GW. The starting structure and the spin came from an earlier search over sites, shapes and spins, in r²SCAN and HSE06 in our DFT code. HSE06 relaxed it at that spin, aiming at forces under 0.05 eV/Å. Each method was then made self-consistent at that one structure and spin, from HSE06's orbitals. To show the one k-point's error, which is probably smaller in the hybrids, PBEsol was also run on a 2×2×2 Monkhorst–Pack mesh. The contact term includes VASP's perturbative term for the core's polarisation at N, which VASP finds with a GGA's potential in every method. It leaves out the frozen core's polarisation at Cd, Ga and S. The calculation is scalar-relativistic, with no spin–orbit coupling, and so has no g shift and no orbital term. It has no vibrations either. Nuclear spins, moments and abundances are from EasySpin's table, after Stone (IAEA INDC(NDS)-0658 and 0650).", "lab_check": "For nuclei other than transition-metal guests' own, the method passed its check against 73 measured couplings of 45 centres: HSE06's median error in a coupling's size was 7%, with 65 within 30%. DD-PBE0's was 7%, r²SCAN's 10% and PBEsol's 19%. HSE06's median error in 16 measured quadrupole couplings' sizes was 8%, and 58 of 71 centres had the point group of their source's model. Signs weren't checked, and many of the measured values were read from abstracts or from others' tables. Another 8 measured centres have no finished calculation.", "known_error": "In tests in HSE06 on a few centres, the largest coupling of the atom with the most spin changed by up to 7% in a cell twice as large (5 centres, in SiC, AlN, Si₃N₄ and HfO₂), by up to 3% with a higher cutoff and finer grids (9 centres), and by under 1% when relaxed further (10). In the first two of those tests, weaker couplings changed by up to 11% and 6%. All of those were at the Γ point. For five more centres in smaller cells of InGaZnO₄, In₂O₃ and ZnO, three of them at a mean-value point, the higher cutoff and finer grids changed none by over 4%. In narrower gaps the spin reaches further, and the errors are larger: for Se⁺ in Si, in PBEsol, 512 sites on a mesh changed the nearest Si's coupling by about 20%, and a weaker one by over a factor of two. Each PAW file was tested on a few small radicals or free ions, against all-electron X2C in PySCF in the same functional, with the coupling's operator by our own code. Each isotope below has VASP's error in a for the worst test with s-like spin, and for the worst with pure p or d spin, whose a comes from polarisation alone, where there was such a test. Those errors are percentages of the all-electron HSE06 value, and a positive one lies on the side away from zero. With p or d spin, much of r²SCAN's and PBEsol's difference from HSE06 in a is this error in the core's treatment, so b and the atoms' spins compare the functionals more fairly. The field gradients weren't tested in that way. Quadrupole couplings of B, Zn, Ga, Ge and In may be somewhat off. Searching 61 defects again, with three times the random moves, found a lower state at 7 of their 183 stable charges (4%).", "definitions": "Couplings are for H = S·A·I, with the state's whole spin S, and include the sign of the isotope's magnetic moment. The isotropic part a is the contact term. The axial part b is half of the dipolar principal value of largest size, so an axial tensor has a + 2b along its axis and a − b across it. At g = 2, 28.0 MHz splits a line by 1 mT. Vzz is the electric field gradient's principal value of largest size, and η is |Vxx − Vyy|/|Vzz|. In the methods other than HSE06, b and Vzz are from the principal values whose axes lie nearest to HSE06's. An atom's spin is the net spin, in electrons, of all the space that is nearer to it than to any other atom, so a vacancy's is shared among its neighbours. The parts by angular momentum are those within its PAW sphere, which misses much of a diffuse orbital and can take in some of a neighbour's. Places are in Å from the defect's middle. They and the axes are in the Cartesian frame of the primitive cell below. A small v is a vacancy.", "structure_in_HSE06": {"in_words": "One S lies on a 4-fold site of N, with 3 Ga at 2.22 to 2.24 Å and 1 Cd at 2.40 Å. One Cd lies 0.36 Å from a 4-fold site of Ga, with 3 N at 2.10 to 2.21 Å and 1 S at 2.40 Å. Those two atoms are 2.40 Å apart.", "atoms_as_element_x_y_z_spin": ["S 0.95 -0.59 -0.43 0.02", "Cd -0.95 0.59 0.43 0.04", "N -0.71 0.37 2.50 0.06", "N -0.72 2.48 -0.47 0.07", "N -2.53 -0.67 -0.47 0.50", "Ga 0.90 -2.66 0.38 0.00", "Ga 2.72 0.52 0.38 0.00", "Ga 0.90 -0.54 -2.67 0.00"]}, "spin_on_all_atoms_by_element": {"HSE06": {"Cd": 0.04, "Ga": -0.03, "N": 0.97, "S": 0.02}, "DD-PBE0": {"Cd": 0.03, "Ga": -0.03, "N": 0.98, "S": 0.02}, "r²SCAN": {"Cd": 0.03, "Ga": -0.03, "N": 0.99, "S": 0.01}, "PBEsol": {"Cd": 0.03, "Ga": 0.01, "N": 0.95, "S": 0.01}, "PBEsol on the mesh": {"Cd": 0.03, "Ga": 0.01, "N": 0.93, "S": 0.02}}, "isotopes": {"¹¹¹Cd": {"I": "1/2", "γ/2π_MHz/T": -9.069, "natural_abundance_percent": 12.8, "tests_on_radicals": {"with s-like spin": {"all_electron_a_in_HSE06_MHz": -3658, "VASP's_error_percent": {"HSE06": -2, "r²SCAN": -4, "PBEsol": 2}}, "VASP's_error_in_b_in_HSE06_percent": 3}}, "³³S": {"I": "3/2", "γ/2π_MHz/T": 3.272, "Q_barn": -0.0678, "natural_abundance_percent": 0.76, "tests_on_radicals": {"with s-like spin": {"all_electron_a_in_HSE06_MHz": 230, "VASP's_error_percent": {"HSE06": 1, "r²SCAN": -3, "PBEsol": 3}}, "with pure p spin": {"all_electron_a_in_HSE06_MHz": 34.3, "VASP's_error_percent": {"HSE06": -1, "r²SCAN": -18, "PBEsol": 18}}, "VASP's_error_in_b_in_HSE06_percent": 0}}, "⁶⁹Ga": {"I": "3/2", "γ/2π_MHz/T": 10.248, "Q_barn": 0.171, "natural_abundance_percent": 60.108, "tests_on_radicals": {"with s-like spin": {"all_electron_a_in_HSE06_MHz": 1783, "VASP's_error_percent": {"HSE06": -1, "r²SCAN": -3, "PBEsol": 0}}, "with pure p spin": {"all_electron_a_in_HSE06_MHz": -310, "VASP's_error_percent": {"HSE06": 22, "r²SCAN": 31, "PBEsol": 5}}, "VASP's_error_in_b_in_HSE06_percent": -2}}, "¹⁴N": {"I": "1", "γ/2π_MHz/T": 3.078, "Q_barn": 0.02044, "natural_abundance_percent": 99.632, "tests_on_radicals": {"with s-like spin": {"all_electron_a_in_HSE06_MHz": 127, "VASP's_error_percent": {"HSE06": 2, "r²SCAN": 13, "PBEsol": 5}}, "with pure p spin": {"all_electron_a_in_HSE06_MHz": 26.2, "VASP's_error_percent": {"HSE06": 6, "r²SCAN": 67, "PBEsol": 22}}, "VASP's_error_in_b_in_HSE06_percent": 3}}}, "about_the_shells": "No symmetry was imposed on the runs. The approximate point group has those of the crystal's operations that keep the nearby atoms within 0.07 Å (0.2 Å in a flexible network, if its bonds match), and the main spins and their couplings within 15%, in HSE06 or on a mesh if one was run. Spins and tensors are averaged over it, since the supercell and its k-point often have less symmetry than the defect. Where they split like nuclei by more than that, the group found is too low. A shell is the nuclei of one element that lie about as far from the defect's middle and whose principal values match within about 5% of the largest, by symmetry or by chance. Its values are their mean, and its place, neighbours and axis are those of one of them. Only the defect's own atoms, those with the most spin and the most strongly coupled are given, and none that lies nearly as close to the defect's image in the next cell. The values are for one frozen structure, whose spin can be gathered on fewer atoms than ESR finds. A real centre that hops or tunnels between like distortions shows their average, and one on another of the host's sites may differ.", "approximate_point_group": "C1", "shells": [{"nucleus": "¹¹¹Cd", "count": 1, "role": "the defect's own", "place_Å": "-0.95 0.59 0.43", "from_the_nearest_atom_with_the_most_spin_Å": 2.21, "neighbours": "3 N at 2.10 to 2.21 Å and 1 S at 2.40 Å", "spin_on_each_atom": {"HSE06": 0.037, "DD-PBE0": 0.035, "r²SCAN": 0.028, "PBEsol": 0.028, "PBEsol on the mesh": 0.034}, "spin_in_its_sphere_in_HSE06": {"s": -0.016, "p": 0.026, "d": 0.038, "f": 0.002}, "isotropic_a_MHz": {"HSE06": 446, "DD-PBE0": 380, "r²SCAN": 255, "PBEsol": 131, "PBEsol on the mesh": 155}, "axial_b_MHz": {"HSE06": -46.7, "DD-PBE0": -40.2, "r²SCAN": -28.2, "PBEsol": -23.1, "PBEsol on the mesh": -27.4}, "principal_values_in_HSE06_MHz": [503, 482, 352], "axis_of_b_in_HSE06": "0.68 0.61 0.40"}, {"nucleus": "³³S", "count": 1, "role": "the defect's own", "place_Å": "0.95 -0.59 -0.43", "from_the_nearest_atom_with_the_most_spin_Å": 3.48, "neighbours": "3 Ga at 2.22 to 2.24 Å and 1 Cd at 2.40 Å", "spin_on_each_atom": {"HSE06": 0.019, "DD-PBE0": 0.017, "r²SCAN": 0.013, "PBEsol": 0.015, "PBEsol on the mesh": 0.016}, "spin_in_its_sphere_in_HSE06": {"p": 0.015}, "isotropic_a_MHz": {"HSE06": -0.89, "DD-PBE0": -1.28, "r²SCAN": -0.1, "PBEsol": -0.28, "PBEsol on the mesh": -0.46}, "axial_b_MHz": {"HSE06": 2.77, "DD-PBE0": 2.52, "r²SCAN": 2.01, "PBEsol": 2.05, "PBEsol on the mesh": 1.68}, "principal_values_in_HSE06_MHz": [4.64, -3.85, -3.47], "axis_of_b_in_HSE06": "0.97 0.23 0.09", "quadrupole_coupling_eQVzz/h_MHz": {"HSE06": 5.9, "DD-PBE0": 6.44, "r²SCAN": 7.15, "PBEsol": 7.17, "PBEsol on the mesh": 6.86}, "η_in_HSE06": 0.29}, {"nucleus": "⁶⁹Ga", "count": 1, "place_Å": "-2.30 -2.43 0.30", "from_the_nearest_atom_with_the_most_spin_Å": 1.94, "neighbours": "4 N at 1.94 Å", "spin_on_each_atom": {"HSE06": -0.006, "DD-PBE0": -0.004, "r²SCAN": -0.003, "PBEsol": 0.0, "PBEsol on the mesh": 0.001}, "spin_in_its_sphere_in_HSE06": {"s": -0.005, "p": -0.008, "d": 0.009}, "isotropic_a_MHz": {"HSE06": -97.1, "DD-PBE0": -84.3, "r²SCAN": -70.4, "PBEsol": -41.6, "PBEsol on the mesh": -46.4}, "axial_b_MHz": {"HSE06": 1.65, "DD-PBE0": 1.83, "r²SCAN": 1.7, "PBEsol": 1.7, "PBEsol on the mesh": 1.82}, "principal_values_in_HSE06_MHz": [-99.1, -98.4, -93.8], "axis_of_b_in_HSE06": "0.50 0.86 0.14", "quadrupole_coupling_eQVzz/h_MHz": {"HSE06": 10.4, "DD-PBE0": 9.11, "r²SCAN": 7.15, "PBEsol": 6.39, "PBEsol on the mesh": 6.72}, "η_in_HSE06": 0.54}, {"nucleus": "⁶⁹Ga", "count": 1, "place_Å": "-3.97 0.41 0.29", "from_the_nearest_atom_with_the_most_spin_Å": 1.95, "neighbours": "4 N at 1.93 to 1.95 Å", "spin_on_each_atom": {"HSE06": -0.007, "DD-PBE0": -0.005, "r²SCAN": -0.004, "PBEsol": -0.001, "PBEsol on the mesh": -0.001}, "spin_in_its_sphere_in_HSE06": {"s": -0.005, "p": -0.008, "d": 0.008}, "isotropic_a_MHz": {"HSE06": -95.1, "DD-PBE0": -79.9, "r²SCAN": -62.5, "PBEsol": -37.4, "PBEsol on the mesh": -42.5}, "axial_b_MHz": {"HSE06": 2.02, "DD-PBE0": 2.03, "r²SCAN": 1.84, "PBEsol": 1.83, "PBEsol on the mesh": 1.92}, "principal_values_in_HSE06_MHz": [-97.7, -96.5, -91.1], "axis_of_b_in_HSE06": "0.98 0.14 0.11", "quadrupole_coupling_eQVzz/h_MHz": {"HSE06": 12.2, "DD-PBE0": 10.2, "r²SCAN": 7.23, "PBEsol": 6.02, "PBEsol on the mesh": 6.78}, "η_in_HSE06": 0.61}, {"nucleus": "⁶⁹Ga", "count": 1, "place_Å": "-2.31 -0.54 -2.40", "from_the_nearest_atom_with_the_most_spin_Å": 1.95, "neighbours": "4 N at 1.93 to 1.95 Å", "spin_on_each_atom": {"HSE06": -0.005, "DD-PBE0": -0.003, "r²SCAN": -0.003, "PBEsol": 0.0, "PBEsol on the mesh": 0.0}, "spin_in_its_sphere_in_HSE06": {"s": -0.005, "p": -0.008, "d": 0.009}, "isotropic_a_MHz": {"HSE06": -82.3, "DD-PBE0": -71.2, "r²SCAN": -59.9, "PBEsol": -35.0, "PBEsol on the mesh": -39.3}, "axial_b_MHz": {"HSE06": 1.84, "DD-PBE0": 1.73, "r²SCAN": 1.46, "PBEsol": 1.48, "PBEsol on the mesh": 1.53}, "principal_values_in_HSE06_MHz": [-85.3, -82.9, -78.6], "axis_of_b_in_HSE06": "0.69 0.39 -0.61", "quadrupole_coupling_eQVzz/h_MHz": {"HSE06": 12.6, "DD-PBE0": 11.1, "r²SCAN": 9.09, "PBEsol": 8.35, "PBEsol on the mesh": 8.76}, "η_in_HSE06": 0.4}, {"nucleus": "¹⁴N", "count": 1, "role": "the one with the most spin in HSE06", "place_Å": "-2.53 -0.67 -0.47", "neighbours": "3 Ga at 1.94 to 1.95 Å and 1 Cd at 2.21 Å", "spin_on_each_atom": {"HSE06": 0.498, "DD-PBE0": 0.408, "r²SCAN": 0.279, "PBEsol": 0.198, "PBEsol on the mesh": 0.235}, "spin_in_its_sphere_in_HSE06": {"s": 0.013, "p": 0.338}, "isotropic_a_MHz": {"HSE06": 18.4, "DD-PBE0": 14.0, "r²SCAN": 17.9, "PBEsol": 6.06, "PBEsol on the mesh": 7.12}, "core's_part_of_a_in_HSE06_MHz": -24.8, "axial_b_MHz": {"HSE06": 24.2, "DD-PBE0": 20.0, "r²SCAN": 13.7, "PBEsol": 9.39, "PBEsol on the mesh": 10.9}, "principal_values_in_HSE06_MHz": [66.8, -5.81, -5.74], "axis_of_b_in_HSE06": "0.82 0.49 0.30", "quadrupole_coupling_eQVzz/h_MHz": {"HSE06": 3.34, "DD-PBE0": 2.6, "r²SCAN": 1.45, "PBEsol": 0.96, "PBEsol on the mesh": 1.16}, "η_in_HSE06": 0.04}, {"nucleus": "⁶⁹Ga", "count": 1, "place_Å": "0.91 3.18 0.28", "from_the_nearest_atom_with_the_most_spin_Å": 5.21, "neighbours": "4 N at 1.92 to 1.96 Å", "spin_on_each_atom": {"HSE06": 0.002, "DD-PBE0": 0.002, "r²SCAN": 0.002, "PBEsol": 0.003, "PBEsol on the mesh": 0.003}, "spin_in_its_sphere_in_HSE06": {"s": -0.001, "p": 0.002, "d": 0.004}, "isotropic_a_MHz": {"HSE06": -27.0, "DD-PBE0": -30.2, "r²SCAN": -33.8, "PBEsol": -20.5, "PBEsol on the mesh": -22.7}, "axial_b_MHz": {"HSE06": 2.9, "DD-PBE0": 3.07, "r²SCAN": 2.7, "PBEsol": 2.53, "PBEsol on the mesh": 2.68}, "principal_values_in_HSE06_MHz": [-30.7, -29.1, -21.2], "axis_of_b_in_HSE06": "0.85 0.41 0.33", "quadrupole_coupling_eQVzz/h_MHz": {"HSE06": -6.86, "DD-PBE0": -6.92, "r²SCAN": -7.16, "PBEsol": -7.34, "PBEsol on the mesh": -7.33}, "η_in_HSE06": 0.89}, {"nucleus": "¹⁴N", "count": 1, "place_Å": "-0.72 2.48 -0.47", "from_the_nearest_atom_with_the_most_spin_Å": 3.63, "neighbours": "3 Ga at 1.90 to 1.92 Å and 1 Cd at 2.10 Å", "spin_on_each_atom": {"HSE06": 0.075, "DD-PBE0": 0.079, "r²SCAN": 0.078, "PBEsol": 0.067, "PBEsol on the mesh": 0.081}, "spin_in_its_sphere_in_HSE06": {"s": 0.002, "p": 0.054}, "isotropic_a_MHz": {"HSE06": 2.23, "DD-PBE0": 2.06, "r²SCAN": 4.53, "PBEsol": 1.65, "PBEsol on the mesh": 1.98}, "core's_part_of_a_in_HSE06_MHz": -4.06, "axial_b_MHz": {"HSE06": 4.02, "DD-PBE0": 4.24, "r²SCAN": 4.09, "PBEsol": 3.41, "PBEsol on the mesh": 3.82}, "principal_values_in_HSE06_MHz": [10.3, -1.8, -1.79], "axis_of_b_in_HSE06": "0.50 0.86 0.09", "quadrupole_coupling_eQVzz/h_MHz": {"HSE06": -0.94, "DD-PBE0": -0.95, "r²SCAN": -0.94, "PBEsol": -0.85, "PBEsol on the mesh": -0.76}, "η_in_HSE06": 0.81}], "agreement_between_methods": {"about": "Each is against HSE06. The overlap is 1 − Σ|s − s′|/Σ(|s| + |s′|) over all atoms, and is 1 where their spins are the same. The counts and the mean are over the shells above that have a principal value of 5 MHz or more in HSE06, and the mean is of the changes' sizes, in the principal value whose axis lies nearest to that of HSE06's largest.", "DD-PBE0": {"overlap_of_the_atoms'_spins": 0.9, "shells_with_the_same_sign_of_a": "7 of 7", "same_strongest_shell": true, "mean_change_in_the_largest_principal_value_percent": 13}, "r²SCAN": {"overlap_of_the_atoms'_spins": 0.74, "shells_with_the_same_sign_of_a": "7 of 7", "same_strongest_shell": true, "mean_change_in_the_largest_principal_value_percent": 29}, "PBEsol": {"overlap_of_the_atoms'_spins": 0.64, "shells_with_the_same_sign_of_a": "7 of 7", "same_strongest_shell": true, "mean_change_in_the_largest_principal_value_percent": 48}}, "host_crystal": {"space_group": "P6_3mc", "primitive_cell_Å": ["3.1839 0.0000 0.0000", "-1.5920 2.7574 0.0000", "0.0000 0.0000 5.1846"], "supercell_matrix": [[3, -1, 1], [-2, -3, 2], [1, -2, -2]], "nearest_image_Å": 12.6}, "run_times": ["a rough start in PBEsol or PBEsol+U, an HSE06 relaxation, and the couplings in HSE06 and then in the three other methods, and in PBEsol on a mesh, in VASP (156 atoms): 9,004 s on 32 vCPUs (AMD EPYC)."]}